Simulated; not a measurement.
{"formula": "Y6C2OS3", "space_group": "C2/m", "property": "electric field gradients and quadrupole couplings", "method": {"name": "r²SCAN", "program": "our DFT code", "known_error": "In our tests on 74 crystals, 83 quadrupole couplings of various elements lay typically 10% from the measured ones, and within 25% four times in five, though small ones can be far off."}, "notes": ["The gradients are for atoms at rest. Vzz is the tensor's principal value of largest size. A coupling is the size of eQVzz/h, for the isotope's tabulated quadrupole moment Q (Stone, IAEA, INDC(NDS)-0833, 2021). A site's number counts its element's sites in the structure's order.", "At Y1, Y2, C, S1 and S2, a coarser mesh of k-points may change the gradient by up to a quarter, or by 0.04 × 10²¹ V/m² where it is small."], "caution": "Some of these results are doubtful; see the notes after them.", "structure": {"cell": {"a": 6.377, "b": 11.035, "c": 6.62, "beta": 108.71}, "sites": [["Y", "4i", 0.268, 0, 0.7859], ["Y", "8j", 0.2409, 0.1693, 0.2141], ["C", "4g", 0, 0.3332, 0], ["O", "2a", 0, 0, 0], ["S", "2d", 0, 0.5, 0.5], ["S", "4h", 0, 0.1658, 0.5]], "relaxed_in": "r²SCAN", "starting_structure": "a calculated one from the Alexandria database"}, "values": {"sites": {"Y1": {"Vzz_1e21_V_per_m2": 7.88, "asymmetry": 0.19}, "Y2": {"Vzz_1e21_V_per_m2": 7.9, "asymmetry": 0.2}, "C": {"Vzz_1e21_V_per_m2": 0.15, "asymmetry": 0.03}, "O": {"Vzz_1e21_V_per_m2": 0.07, "asymmetry": 0.51, "Vzz_axis": "at 57° to its shortest bond (to Y)", "isotope": "17O", "quadrupole_coupling_size_MHz": 0.046, "highest_NQR_line_MHz": 0.013}, "S1": {"Vzz_1e21_V_per_m2": 1.71, "asymmetry": 0.0, "isotope": "33S", "quadrupole_coupling_size_MHz": 2.86, "highest_NQR_line_MHz": 1.43}, "S2": {"Vzz_1e21_V_per_m2": 1.4, "asymmetry": 0.17, "isotope": "33S", "quadrupole_coupling_size_MHz": 2.36, "highest_NQR_line_MHz": 1.18}}}, "ground_state": {"method": "r²SCAN", "program": "our DFT code", "energy_above_hull_meV_per_atom": 20, "magnetic_order": "none"}, "repeats": [{"of": "a calculation of field gradients", "report": ["Electric field gradients at O, by VASP in r²SCAN, for the crystal at rest. Vzz is the tensor's principal value of largest size, in 10²¹ V/m², and η its asymmetry. C_Q is the size of eQVzz/h, for ¹⁷O, which has spin 5/2 and Q = −25.6 mb. Every atom is held where it was in our DFT code's calculation of the field gradients.", "O: Vzz = +0.096 at 57° to its shortest bond (to Y) and η = 0.38, so ¹⁷O has C_Q = 0.060 MHz and its highest NQR line at 0.017 MHz. A coarser mesh of k-points changes it by 18%.", "Vzz at other sites: Y1 +7.35, Y2 +7.36, C +0.16, S1 +1.64, S2 +1.31.", "In our tests in r²SCAN, gradients of under 10²¹ V/m² differed between the two codes by 0.09 × 10²¹ or more at one site in ten.", "The number of sites follows from the structure, which the repeat holds, so it isn't checked."]}], "notes_on_the_results": {"notes": ["At O, a coarser mesh of k-points changes the gradient by 23%.", "By Löwdin's projections, O's p orbital along the axis of Vzz holds 1.68 electrons, and the two across it 1.67 each on average. These counts move charge from anions to cations, so they compare only between sites with like neighbours, and to about 0.03 electron. In our tests an imbalance of under 0.2 electron followed the gradient poorly."]}, "run_times": {"this_property": ["Our DFT code, r²SCAN single point with electric field gradients, 2 runs (12 atoms): 10 s (448 k-points) and 16 s (864 k-points) on 16 vCPUs (AMD EPYC).", "Our DFT code, r²SCAN single point (12 atoms, 448 k-points): 14 s on 16 vCPUs (AMD EPYC).", "Together these used 11 vCPU-minutes."]}}